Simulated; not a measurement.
{"formula": "PdBe12", "space_group": "I4/mmm", "property": "Bader charges", "method": {"name": "r²SCAN, with Bader's analysis of the density", "program": "our DFT code", "known_error": "In our tests on over 100 crystals, our DFT code's and VASP's mean charges of an element differed by 0.01 e in the median, and by about 0.3 e at most, in perchlorates, where our DFT code's match a calculation with all the electrons."}, "notes": ["Sites are numbered by element in the order of the structure's list, and are given only where an element's atoms differ by 0.05 e or more.", "A Bader charge is not an oxidation state: in a salt it's usually smaller, and in an alloy it also counts how the atoms share the space.", "Our own script averages the atoms' charges, and gives any maximum of the density on a bond between two like atoms of a non-metal or metalloid to those atoms.", "Electrons between the atoms, as in an electride, count as an atom's unless the density has a maximum there."], "values": {"mean_charges_e": {"Pd": -1.16, "Be": 1.2}, "charges_of_unlike_sites_e": {"Be1": 1.1, "Be2": 1.24, "Be3": 1.25}, "mean_basin_volumes_Å3": {"Pd": 19.4, "Be": 3.5}, "electrons_outside_the_atoms_per_formula_unit": 13.22}, "structure": {"cell": {"a": 7.256, "c": 4.182}, "sites": [["Pd", "2a", 0, 0, 0], ["Be", "8f", 0.25, 0.25, 0.25], ["Be", "8i", 0.3489, 0, 0], ["Be", "8j", 0.2758, 0.5, 0]], "relaxed_in": "r²SCAN", "starting_structure": "a calculated one from the Materials Project"}, "ground_state": {"method": "r²SCAN", "program": "our DFT code", "energy_above_hull_meV_per_atom": 88, "magnetic_order": "none"}, "notes_on_the_results": {"notes": ["The density has maxima away from the nuclei, whose 13.22 electrons per formula unit belong to no atom.", "The basins leave out 45% of the cell, where the density is under 0.001 electrons per bohr³ or belongs to no atom."]}, "run_times": {"this_property": ["Our DFT code, r²SCAN single point with Bader charges (13 atoms, 768 k-points): 2.8 min on 4 vCPUs (AMD EPYC)."]}}